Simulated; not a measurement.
{"formula": "CsAgSiAs2", "space_group": "Cmme", "property": "relaxed structure and formation energy", "method": {"name": "r²SCAN+rVV10", "program": "dft"}, "notes": ["A learned potential took the relaxation's first steps, and DFT finished it. No distortion of lower symmetry was looked for, except any that an order of spins or orbitals brings, so the crystal may be unstable against one.", "The hull is built from a list of measured and predicted phases of these elements, in the same method. Most of those were relaxed by a learned potential and then loosely by DFT, which in a few left the potential's cell as it was.", "In our tests the cohesive energies of 22 transition metals missed by 0.4 eV per atom on average, and a compound carries its elements' errors in proportion."], "caution": "Some of these results are doubtful; see the notes after them.", "structure": {"cell": {"a": 6.142, "b": 13.63, "c": 6.817}, "sites": [["Cs", "4g", 0, 0.25, 0.2381], ["Ag", "4c", 0, 0, 0], ["Si", "4b", 0.25, 0, 0.5], ["As", "8m", 0, 0.0942, 0.6868]], "relaxed_in": "r²SCAN+rVV10", "before_relaxation": {"source": "a calculated one from the Alexandria database", "space_group": "Cmme", "cell": {"a": 6.26, "b": 14.122, "c": 6.974}, "sites": [["Cs", "4g", 0, 0.25, 0.2528], ["Ag", "4c", 0, 0, 0], ["Si", "4b", 0.25, 0, 0.5], ["As", "8m", 0, 0.0904, 0.6866]]}}, "values": {"formation_energy_eV_per_atom": -0.356, "energy_above_hull_meV_per_atom": 8, "cohesive_energy_eV_per_atom": 3.33, "band_gap_eV": 0.76, "gap_is_direct": true, "least_direct_gap_eV": 0.76, "density_g_per_cm3": 4.87, "volume_Å3_per_atom": 28.53, "magnetic_order": "none", "dimensions_of_bonding": 3, "is_polar": false, "nearest_neighbours_Å": {"Si–As": 2.37, "Ag–As": 2.49, "Cs–As": 3.72}, "neighbours": {"Cs": "8 As (2 at 3.72, 4 at 3.77 and 2 at 4.32 Å), 2 Ag at 3.77 Å and 4 Si at 4.14 Å [2 more As at 4.72 Å]", "Ag": "2 As at 2.49 Å (180° apart) and 2 Ag at 3.07 Å", "Si": "4 As at 2.37 Å [SiAs₄ tetrahedron, angles 99 to 115°]", "As": "2 Si at 2.37 Å, 1 Ag at 2.49 Å and 4 Cs (1 at 3.72, 2 at 3.77 and 1 at 4.32 Å)"}, "shortest_distances_of_other_pairs_Å": {"Si–Si": 3.07, "Ag–Si": 3.74}, "lowest_mixture_of_other_formulas": [{"formula": "CsSi3As3", "space_group": "Pbam", "share_of_atoms": 0.377, "formation_energy_eV_per_atom": -0.342, "structure_is_by_analogy": true}, {"formula": "Cs3As7", "space_group": "Pbca", "share_of_atoms": 0.231, "formation_energy_eV_per_atom": -0.496, "structure_is_from": "the Materials Project"}, {"formula": "Ag", "share_of_atoms": 0.2}, {"formula": "Cs2SiAs2", "space_group": "Ibam", "share_of_atoms": 0.192, "formation_energy_eV_per_atom": -0.625, "structure_is_from": "the Materials Project"}], "energy_above_that_mixture_meV_per_atom": 8}, "notes_on_the_results": {"notes": ["Through its 4 As, Si shares edges with 2 Si. That count leaves out Cs and Ag.", "The formation energy is relative to bcc Cs, fcc Ag, diamond Si and grey As.", "Another structure of this formula, one from our own calculations in space group Cccm, lies 3 meV per atom below the crystal, which counts as a tie, and has nearly the same volume.", "No moments survive from a start with parallel spins.", "The band gap is direct, at Γ.", "At its size, the gap in r²SCAN+rVV10 is typically 20 to 40% too narrow, by our tests, and can be under half the real one."], "on_the_method": {"known_error": "On compounds with a large volume per atom in our tests, it missed measured formation enthalpies by 0.06 eV per atom and volumes by 1.7% on average. Its competing phases and elements may have used any of our builds. Put on one zero, their energies agreed within 0.13 meV per atom in nine of ten, but about one magnetic run in fifty ended in another state."}}, "run_times": {"relaxation_and_ground_state": ["The learned potential PET-MAD, first guess at the structure, which DFT may not use (10 atoms): 11 s on 4 vCPUs (AMD EPYC).", "r²SCAN+rVV10 single point, 3 runs (10 atoms): from 13 s (36 k-points, spin-polarised) to 29 s (192 k-points) on 4 vCPUs (Intel Xeon), summing to 61 s.", "r²SCAN+rVV10 relaxation (10 atoms, 96 k-points, 6 steps): 17 s on 16 vCPUs (Intel Xeon).", "r²SCAN+rVV10 single point with band energies (10 atoms, 96 k-points, bands at 83 k-points): 17 s on 16 vCPUs (Intel Xeon).", "r²SCAN+rVV10 single point with band energies (10 atoms, 96 k-points, bands at 11 k-points): 29 s on 4 vCPUs (Intel Xeon).", "Together these used 16 vCPU-minutes."]}}